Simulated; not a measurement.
{"formula": "ScTe", "space_group": "P-6m2", "property": "Bader charges", "method": {"name": "r²SCAN+rVV10, with Bader's analysis of the density", "program": "our DFT code", "known_error": "In our tests on over 100 crystals, our DFT code's and VASP's mean charges of an element differed by 0.01 e in the median, and by about 0.3 e at most, in perchlorates, where our DFT code's match a calculation with all the electrons."}, "notes": ["A Bader charge is not an oxidation state: in a salt it's usually smaller, and in an alloy it also counts how the atoms share the space.", "Our own script averages the atoms' charges, and gives any maximum of the density on a bond between two like atoms of a non-metal or metalloid to those atoms.", "Electrons between the atoms, as in an electride, count as an atom's unless the density has a maximum there.", "The values leave out spin–orbit coupling.", "The remaining notes are on the crystal's structure and ground state.", "r²SCAN+rVV10 can give a metal moments that are too large, or that the real one lacks, and can choose the wrong order."], "caution": "The crystal's structure or ground state is in some doubt; see the notes after the results.", "values": {"mean_charges_e": {"Sc": 1.45, "Te": -1.45}, "mean_basin_volumes_Å3": {"Sc": 13.7, "Te": 36.9}}, "structure": {"cell": {"a": 3.912, "c": 3.817}, "sites": [["Sc", "1a", 0, 0, 0], ["Te", "1d", "1/3", "2/3", 0.5]], "relaxed_in": "r²SCAN+rVV10", "starting_structure": "a calculated one from the Alexandria database"}, "ground_state": {"method": "r²SCAN+rVV10", "program": "our DFT code", "energy_above_hull_meV_per_atom": 57, "magnetic_order": "ferromagnetic"}, "notes_on_the_results": {"notes": ["The remaining notes are on the crystal's structure and ground state.", "The crystal lies 57 meV per atom above another structure of this formula, one from the Materials Project in space group P6_3/mmc."]}, "run_times": {"this_property": ["Our DFT code, r²SCAN+rVV10 single point with Bader charges (2 atoms, 5,780 k-points, spin-polarised): 83 s on 4 vCPUs (Intel Xeon)."]}}